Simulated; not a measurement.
{"formula": "Sc2Ni3PtSi4", "space_group": "P-4m2", "property": "relaxed structure and formation energy", "method": {"name": "r²SCAN", "program": "dft", "known_error": "On magnetic metals in our tests, it missed measured formation enthalpies by 0.08 eV per atom and volumes by 2% on average. Its competing phases and elements may have used any of our builds. Put on one zero, their energies agreed within 0.13 meV per atom in nine of ten, but about one magnetic run in fifty ended in another state."}, "notes": ["A learned potential took the relaxation's first steps, and DFT finished it. No distortion of lower symmetry was looked for, except any that an order of spins or orbitals brings, so the crystal may be unstable against one.", "The values with spin–orbit coupling rest on a further run, with no atom moved and the spins started along c. All the others leave it out.", "The hull is built from a list of measured and predicted phases of these elements, in the same method. Most of those were relaxed by a learned potential and then loosely by DFT, which in a few left the potential's cell as it was.", "In our tests the cohesive energies of 22 transition metals missed by 0.4 eV per atom on average, and a compound carries its elements' errors in proportion.", "The states at the Fermi level are averaged over about 0.1 eV.", "A label such as Ni1 counts that element's sites, in the structure's order.", "The formation energy is relative to hcp Sc (ferromagnetic in r²SCAN, unlike the real metal; the moments lower that metal by about 40 meV per Sc atom), ferromagnetic fcc Ni, fcc Pt and diamond Si.", "Our list of phases has no other structure of this formula, so none was compared.", "r²SCAN can give a metal moments that are too large, or that the real one lacks, and can choose the wrong order."], "caution": "Some of these results are doubtful; see the notes after them.", "values": {"formation_energy_eV_per_atom": -0.875, "energy_above_hull_meV_per_atom": 5, "cohesive_energy_eV_per_atom": 5.51, "band_gap_eV": 0.0, "states_at_fermi_level_per_eV_per_atom": 0.37, "unenhanced_sommerfeld_coefficient_mJ_per_K2_per_mol_of_atoms": 0.88, "density_g_per_cm3": 6.72, "volume_Å3_per_atom": 14.18, "magnetic_order": "antiferromagnetic", "kind_of_order_is_decided_in_this_method": false, "net_moment_μB_per_formula_unit": 0.0, "formation_energy_with_spin_orbit_eV_per_atom": -0.872, "band_gap_with_spin_orbit_eV": 0.0, "states_at_fermi_level_with_spin_orbit_per_eV_per_atom": 0.37, "dimensions_of_bonding": 3, "is_polar": false, "nearest_neighbours_Å": {"Ni–Si": 2.2, "Pt–Si": 2.38, "Sc–Si": 2.92}, "neighbours": {"Sc": "8 Si (4 at 2.92 and 4 at 3.00 Å), 6 Ni (4 at 2.93 and 2 at 3.16 Å) and 2 Pt at 3.16 Å", "Ni1": "4 Si at 2.38 Å, 4 Pt at 2.71 Å and 4 Sc at 3.16 Å [distorted cuboctahedron]", "Ni2": "5 Si (1 at 2.20 and 4 at 2.27 Å) and 4 Sc at 2.93 Å", "Pt": "4 Si at 2.38 Å, 4 Ni at 2.71 Å and 4 Sc at 3.16 Å [distorted cuboctahedron]", "Si1 and Si2": "4 Ni at 2.27 Å, 4 Si at 2.71 Å and 4 Sc at 3.00 Å [distorted cuboctahedron]", "Si3": "3 Ni (1 at 2.20 and 2 at 2.38 Å), 2 Pt at 2.38 Å and 4 Sc at 2.92 Å"}, "shortest_distances_of_other_pairs_Å": {"Ni–Ni": 3.63, "Sc–Sc": 3.84, "Pt–Pt": 3.84}, "lowest_mixture_of_other_formulas": [{"formula": "ScNi2Si2", "space_group": "I4/mmm", "share_of_atoms": 0.5, "formation_energy_eV_per_atom": -0.806, "structure_is_from": "the Materials Project"}, {"formula": "ScPtSi", "space_group": "Pnma", "share_of_atoms": 0.3, "formation_energy_eV_per_atom": -1.272, "structure_is_from": "the Materials Project"}, {"formula": "NiSi", "space_group": "Pnma", "share_of_atoms": 0.2, "formation_energy_eV_per_atom": -0.475, "structure_is_from": "the Materials Project"}], "energy_above_that_mixture_meV_per_atom": 5}, "structure": {"cell": {"a": 3.836, "c": 9.631}, "sites": [["Sc", "2g", 0, 0.5, 0.2601], ["Ni", "1a", 0, 0, 0], ["Ni", "2g", 0, 0.5, 0.6254], ["Pt", "1b", 0.5, 0.5, 0], ["Si", "1c", 0.5, 0.5, 0.5], ["Si", "1d", 0, 0, 0.5], ["Si", "2g", 0, 0.5, 0.8534]], "relaxed_in": "r²SCAN", "before_relaxation": {"source": "a calculated one from the Alexandria database", "space_group": "P-4m2", "cell": {"a": 3.874, "c": 9.652}, "sites": [["Sc", "2g", 0, 0.5, 0.26], ["Ni", "1a", 0, 0, 0], ["Ni", "2g", 0, 0.5, 0.6251], ["Pt", "1b", 0.5, 0.5, 0], ["Si", "1c", 0.5, 0.5, 0.5], ["Si", "1d", 0, 0, 0.5], ["Si", "2g", 0, 0.5, 0.854]]}}, "notes_on_the_results": {"notes": ["The magnetic order is undecided, since the lowest states are too close to rank with confidence."]}, "run_times": {"relaxation_and_ground_state": ["The learned potential PET-OMat, first guess at the structure, which DFT may not use (10 atoms): 10 s on 4 vCPUs (AMD EPYC).", "r²SCAN single point, 5 runs (10 atoms): from 6 s (256 k-points, light settings) to 30 s (600 k-points, spin-polarised) on 4 vCPUs (AMD EPYC), summing to 83 s.", "r²SCAN single point, 6 runs (spin-polarised): from 11 s (20 atoms, 128 k-points, light settings) to 63 s (40 atoms, 128 k-points, light settings) on 16 vCPUs (AMD EPYC), summing to 2.6 min.", "r²SCAN relaxation, 2 runs (10 atoms, spin-polarised): 17 s (256 k-points, 5 steps) and 27 s (600 k-points, 4 steps) on 16 vCPUs (AMD EPYC).", "r²SCAN single point, 2 runs (20 atoms, 128 k-points, spin-polarised, light settings): 43 to 52 s each on 16 vCPUs (AMD EPYC).", "r²SCAN single point with band energies (20 atoms, 400 k-points, bands at 87 k-points, spin-polarised): 59 s on 16 vCPUs (AMD EPYC).", "r²SCAN single point with density of states (20 atoms, 64 k-points, 512-point k-mesh for the density of states, spin-polarised): 31 s on 16 vCPUs (AMD EPYC).", "r²SCAN+SOC single point with density of states (20 atoms, 64 k-points, 512-point k-mesh for the density of states): 49 s on 16 vCPUs (AMD EPYC).", "Together these used 2.0 vCPU-hours."]}}